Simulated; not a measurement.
{"formula": "Ni2Ir", "space_group": "Cmcm", "property": "magnetocrystalline anisotropy and orbital moments", "method": {"name": "r²SCAN with spin–orbit coupling, in the projected form, by second variation, summed by tetrahedra", "program": "dft", "known_error": "On 20 ferromagnetic metals in our tests, given their measured structures and orders, it had the measured easy direction for 16 and the anisotropy constant within a factor of two for 10, but another order can reverse its sign. r²SCAN has no unique form for spins that can tilt. On 60 random magnets with small cells, in the DFT code but with smearing, older PAW data and coarser k-meshes, the spin–orbit part in its multicollinear form, which we trust less, differed from the projected form's by a median of 21%, and had the other sign for 6. In the projected form, second variation came within 10% of self-consistent runs for 56 of the 58 of those that had both."}, "notes": ["The anisotropy field is 2K/M, the magnetic hardness is √(K/μ₀M²), and the bound on the energy product is for a coercivity as large as that field.", "With so heavy an element, second variation can be a third off a self-consistent result.", "The anisotropy is for 0 K, and includes the dipolar energy. We haven't tested the orbital moments against measurements.", "An element's sites are numbered as they come in the structure.", "The remaining notes are on the crystal's structure and ground state.", "r²SCAN can give a metal moments that are too large, or that the real one lacks, and can choose the wrong order."], "caution": "The crystal's structure or ground state is in some doubt; see the notes after the results.", "values": {"anisotropy_constant_MJ_per_m3": 16.5, "anisotropy_energy_meV_per_magnetic_atom": 1.9, "easy_axis": "b", "hard_axis": "a", "direction_is_clear_of_the_k_point_error": true, "anisotropy_field_T": 64, "magnetic_hardness_parameter": 7.07, "bound_on_the_energy_product_kJ_per_m3": 83, "spin_magnetisation_T": 0.64, "orbital_moments_μB": {"spins along b": {"Ni1": 0.073, "Ni2": 0.054, "Ir": 0.027}, "spins along c": {"Ni1": 0.048, "Ni2": 0.035, "Ir": 0.078}}}, "structure": {"cell": {"a": 2.62, "b": 13.086, "c": 4.235}, "sites": [["Ni", "4c", 0, 0.0517, 0.25], ["Ni", "4c", 0, 0.3945, 0.25], ["Ir", "4c", 0, 0.7198, 0.25]], "relaxed_in": "r²SCAN", "starting_structure": "a calculated one from the Alexandria database"}, "ground_state": {"method": "r²SCAN", "program": "dft", "energy_above_hull_meV_per_atom": 92, "magnetic_order": "ferromagnetic"}, "notes_on_the_results": {"notes": ["Spin–orbit coupling is added to the collinear state by second variation. In r²SCAN the spin moments within atomic spheres are Ni1 0.91, Ni2 0.80, Ir 0.43 μB. The magnetic atoms are taken to be those of Ni1 and Ni2.", "The easiest direction is b. Spins along c cost 1.87 meV per magnetic atom more, and along a, the hardest, 2.06. The barrier between the first two is K = 16.55 MJ/m³, to within about 0.81 from the k-points and how they are summed.", "In meV per magnetic atom, the energy along c less that along b is made of +1.69 from spin–orbit coupling in second variation with smearing, +0.18 from removing the smearing and +0.00 from the dipolar fields between the atoms (without a sample's shape). Half the change in each element's spin–orbit energy is Ni −0.05, Ir +1.64. That splits what two elements cause together equally between them, and would add up to the first part if second order were exact.", "Orbital moments are means over a site's atoms, projected on orthogonalised (Löwdin) atomic orbitals, in second variation, and positive where parallel to the atom's spin.", "The dipolar part is summed over the spin density of the run without spin–orbit coupling. It leaves out each atom's field on itself, taking an atom to be all the points that lie nearest to it.", "In its projected form, r²SCAN sees the spin density only along the direction that is being tested, so a tilt of the spins away from that direction has no exchange field.", "The finest k-mesh has 5,400 points. The directions' energies are summed on it by tetrahedra, which have no smearing but converge more slowly with the k-mesh. The density, the spin and orbital moments and the elements' shares have a Gaussian smearing of 0.1 eV. The PAW data and the cutoff, of 627 eV, are the defaults of the DFT code.", "The remaining notes are on the crystal's structure and ground state.", "Another structure of this formula, one from Alexandria in space group Cmcm too but with its atoms arranged differently, lies 45 meV per atom below the crystal."]}, "run_times": {"this_property": ["r²SCAN single point (6 atoms, 675 k-points, spin-polarised): 34 s on 4 vCPUs (Intel Xeon).", "NumPy and SciPy, dipolar sum over the spin density: 3 s on 4 vCPUs (Intel Xeon).", "r²SCAN single point with force-theorem magnetic anisotropy, continued from the converged state (6 atoms, 675 k-points, 5,400-point k-mesh for the non-self-consistent bands, spin-polarised): 4.7 min on 4 vCPUs (Intel Xeon).", "Together these used 21 vCPU-minutes."]}}